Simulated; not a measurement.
{"formula": "BaO", "space_group": "P6_3/mmc", "property": "electric field gradients and quadrupole couplings", "method": {"name": "r²SCAN+rVV10", "program": "dft", "known_error": "In our tests on 74 crystals, 83 quadrupole couplings of various elements lay typically 10% from the measured ones, and within 25% four times in five, though small ones can be far off."}, "notes": ["The gradients are for atoms at rest. Vzz is the tensor's principal value of largest size. A coupling is the size of eQVzz/h, for the isotope's tabulated quadrupole moment Q (Stone, IAEA, INDC(NDS)-0833, 2021).", "The remaining notes are on the crystal's structure and ground state.", "A crystal with this formula and space group has been made, but this one began from another, predicted structure, and needn't have the same arrangement of atoms.", "The gap in r²SCAN+rVV10 is typically 20 to 30% too narrow, by our tests."], "structure": {"cell": {"a": 4.519, "c": 5.553}, "sites": [["Ba", "2c", "1/3", "2/3", 0.25], ["O", "2d", "1/3", "2/3", 0.75]], "relaxed_in": "r²SCAN+rVV10", "starting_structure": "a calculated one from the Alexandria database"}, "values": {"sites": {"Ba": {"Vzz_1e21_V_per_m2": -1.07, "asymmetry": 0.0, "isotope": "137Ba", "quadrupole_coupling_size_MHz": 6.08, "highest_NQR_line_MHz": 3.04}, "O": {"Vzz_1e21_V_per_m2": -0.36, "asymmetry": 0.0, "Vzz_axis": "along c (towards a neighbouring Ba)", "isotope": "17O", "quadrupole_coupling_size_MHz": 0.222, "highest_NQR_line_MHz": 0.067}}}, "ground_state": {"method": "r²SCAN+rVV10", "program": "dft", "energy_above_hull_meV_per_atom": 69, "magnetic_order": "none"}, "notes_on_the_results": {"notes": ["By Löwdin's projections, O's p orbital along the axis of Vzz holds 1.67 electrons, and the two across it 1.66 each on average. These counts move charge from anions to cations, so they compare only between sites with like neighbours, and to about 0.03 electron. In our tests an imbalance of under 0.2 electron followed the gradient poorly.", "The remaining notes are on the crystal's structure and ground state.", "The crystal lies 69 meV per atom above another structure of this formula, a measured one (COD 9008599) in space group Fm-3m."]}, "run_times": {"this_property": ["r²SCAN+rVV10 single point with electric field gradients (4 atoms, 448 k-points): 6 s on 4 vCPUs (AMD EPYC).", "r²SCAN+rVV10 single point (4 atoms, 448 k-points): 5 s on 4 vCPUs (AMD EPYC).", "Together these used 44 vCPU-seconds."]}}